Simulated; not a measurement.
{"material": "amorphous Al₄₆Hf₃₉Sc₁₅ oxide", "family": "amorphous high-κ oxides", "design": {"base": "Al", "second": "Hf", "second_percent": 39, "third": "Sc", "third_percent": 15, "fourth": null, "fourth_percent": 0, "nitrogen": 0}, "nominal_atomic_percent": {"Al": 17.07, "Hf": 14.47, "O": 62.89, "Sc": 5.57}, "method": "One cell of this glass, which learned potentials quenched from the melt and DFT then relaxed. One cell's values scatter about the glass's. Springs kept the hot anions from pairing. So fast a quench leaves more disorder than a real glass has, and the composition may really crystallise or unmix. VASP then calculated the cells in r²SCAN+rVV10 at one k-point, without spin. A cell counts as relaxed if no force is over 0.15 eV/Å. A learned potential proposes how the ions follow a strain or a field, and directions in which it slides are pinned. That can leave one cell's modulus a fifth too high. The moduli are Voigt's averages, an upper bound. Neighbours are counted within 1.32 times the cation's usual distance to its three nearest anions, and their means are over the cations. The mean bond length averages each kind of bond's median. The formation energy is from the elements' crystals and molecules, whose runs had their own cutoff and k-meshes, with no correction. The electrons' responses are plain r²SCAN's. The spectrum is of independent electrons on a finer mesh, with the empty bands raised by HSE06's shift. Tauc's line is fitted where α is 30,000 to 200,000 per cm, and no gap is given where it ends well below the cells' lowest transitions. The index is at 633 nm, from ε∞ in a finite field, with that spectrum's dispersion.", "check_against_measurements": {"summary": "Against measurements on dense films and bulk glasses of oxides and oxynitrides, this method's mean error, and its root-mean-square error in a change, were: density 1% low and 5% (45 cases); Young's modulus 18% low and 21% (29 cases); index 1% high and 3% (34 cases); dielectric constant κ 3% low and 37% (76 cases); Tauc gap 13% low and 23% (31 cases, and 1 with no value). Over amorphous materials of all sorts, they were 1% high and 2% for 50 bond lengths, and 1% high and 13% for 53 coordination numbers. No formation energy or thermal conductivity was compared.", "properties": {"density": {"bar": "met", "least_change_taken_as_resolved": "12%"}, "Young's modulus": {"bar": "missed, with an error in a change of 21% (23% among films), against a bar of 11% and 64% for predicting no change", "least_change_taken_as_resolved": "26%"}, "refractive index": {"bar": "missed, with an error in a change of 4.1% among films, against a bar of 3.5% and 19% for predicting no change", "least_change_taken_as_resolved": "7%"}, "dielectric constant κ": {"bar": "missed, with an error in a change of 37% (45% among films), against a bar of 15% and 90% for predicting no change", "least_change_taken_as_resolved": "57%"}, "Tauc gap": {"bar": "missed, with an error in a change of 23%, against a bar of 9% and 39% for predicting no change", "least_change_taken_as_resolved": "26%"}, "mean bond length": {"bar": "missed, with an error in a change of 2.7% among films, against a bar of 2% and 22% for predicting no change", "least_change_taken_as_resolved": "4%"}, "mean coordination number": {"bar": "missed, with an error in a change of 13% (15% among films), against a bar of 10% and 69% for predicting no change", "least_change_taken_as_resolved": "17%"}}}, "atoms_in_the_cell": {"Al": 17, "Hf": 14, "O": 61, "Sc": 5}, "density_g_per_cm3": 6.367, "youngs_modulus_gpa": 165.789, "mean_coordination": 5.694, "mean_bond_length_angstrom": 2.011, "formation_energy_ev_per_atom": -3.482, "bulk_modulus_gpa": 145.027, "shear_modulus_gpa": 63.304, "failures": [], "structure_from_the_learned_potential": {"cubic_cell_side_angstrom": 10.304, "positions_angstrom": {"Al": [[3.529, 9.608, 6.646], [6.716, 10.056, 10.066], [8.519, 9.622, 7.08], [9.893, 7.257, 6.917], [3.774, 0.503, 9.121], [5.304, 4.571, 1.814], [2.923, 2.872, 0.151], [3.807, 10.077, 1.536], [8.767, 9.315, 2.223], [1.634, 10.143, 4.157], [5.875, 7.73, 6.057], [9.053, 1.608, 8.777], [2.734, 7.86, 3.034], [10.131, 7.897, 4.392], [1.127, 3.034, 3.176], [2.557, 5.099, 2.64], [4.642, 5.435, 4.591]], "Hf": [[1.2, 1.519, 7.18], [3.671, 2.033, 4.395], [7.654, 6.766, 8.917], [6.015, 7.591, 1.132], [9.885, 6.385, 1.326], [6.475, 1.68, 2.628], [3.005, 6.764, 0.137], [9.231, 1.352, 4.365], [0.768, 8.827, 9.115], [7.503, 4.778, 3.569], [6.309, 0.978, 6.612], [0.801, 0.639, 1.439], [9.929, 4.409, 6.122], [6.143, 3.016, 9.612]], "O": [[0.124, 6.349, 5.34], [4.058, 7.955, 6.312], [2.505, 8.723, 10.072], [8.11, 6.727, 0.569], [7.765, 2.765, 3.845], [4.76, 0.115, 7.605], [8.3, 0.909, 6.088], [9.919, 2.805, 7.461], [5.204, 4.046, 3.597], [3.206, 0.054, 5.081], [7.862, 0.333, 3.189], [4.144, 2.286, 9.011], [6.041, 6.461, 4.769], [9.32, 8.559, 5.792], [10.216, 10.046, 3.283], [1.261, 7.766, 7.376], [8.145, 2.978, 9.419], [2.651, 1.045, 0.476], [2.865, 2.358, 6.299], [7.991, 4.676, 5.584], [6.807, 1.371, 0.636], [6.357, 5.974, 2.253], [1.591, 8.29, 4.464], [0.722, 6.873, 9.885], [2.818, 5.25, 9.18], [9.058, 8.204, 8.224], [9.247, 4.958, 2.684], [6.674, 6.711, 7.202], [10.038, 2.15, 2.403], [4.861, 6.934, 10.001], [1.787, 2.968, 8.921], [6.762, 9.234, 6.307], [10.07, 0.194, 8.049], [7.211, 9.207, 1.355], [4.868, 10.086, 0.04], [0.647, 0.664, 5.483], [1.905, 3.69, 1.573], [4.296, 8.31, 2.118], [1.653, 6.638, 2.096], [9.215, 7.703, 2.915], [6.464, 4.924, 9.002], [5.57, 1.603, 4.9], [3.871, 5.608, 1.653], [2.362, 10.252, 7.985], [2.552, 3.887, 3.951], [9.404, 5.715, 7.773], [10.036, 1.571, 10.294], [2.269, 9.542, 2.419], [4.597, 3.369, 0.749], [6.158, 2.8, 7.502], [7.577, 0.455, 8.525], [4.387, 4.92, 6.274], [6.722, 8.389, 9.432], [1.961, 1.469, 3.312], [4.547, 1.033, 2.635], [6.94, 3.627, 1.659], [10.009, 4.662, 0.252], [0.081, 3.152, 4.666], [1.577, 4.876, 6.865], [3.221, 6.362, 4.071], [10.046, 9.318, 0.754]], "Sc": [[8.957, 3.187, 0.947], [6.395, 4.76, 6.914], [3.299, 3.813, 7.658], [0.79, 4.89, 8.929], [2.312, 6.658, 6.014]]}}, "structure_relaxed_by_dft": {"cubic_cell_side_angstrom": 10.274, "positions_angstrom": {"Al": [[3.525, 9.598, 6.652], [6.677, 10.019, 10.022], [8.483, 9.601, 7.059], [9.876, 7.25, 6.885], [3.738, 0.587, 9.106], [5.291, 4.556, 1.824], [2.895, 3.044, 0.102], [3.786, 10.053, 1.501], [8.716, 9.26, 2.194], [1.653, 10.123, 4.155], [5.865, 7.714, 6.047], [9.017, 1.599, 8.752], [2.747, 7.853, 3.029], [10.108, 7.95, 4.351], [1.126, 3.031, 3.159], [2.545, 5.104, 2.667], [4.649, 5.432, 4.586]], "Hf": [[1.186, 1.529, 7.175], [3.668, 2.034, 4.367], [7.668, 6.728, 8.876], [5.966, 7.546, 1.064], [9.862, 6.363, 1.314], [6.451, 1.669, 2.636], [2.934, 6.698, 0.164], [9.225, 1.331, 4.344], [0.764, 8.807, 9.087], [7.503, 4.778, 3.541], [6.298, 1.0, 6.582], [0.827, 0.619, 1.43], [9.913, 4.426, 6.069], [6.124, 3.02, 9.621]], "O": [[0.145, 6.359, 5.308], [4.052, 7.941, 6.321], [2.451, 8.695, 10.114], [8.09, 6.717, 0.564], [7.772, 2.761, 3.806], [4.737, 0.186, 7.586], [8.283, 0.924, 6.071], [9.859, 2.842, 7.416], [5.213, 4.044, 3.603], [3.22, 0.056, 5.073], [7.853, 0.321, 3.155], [4.126, 2.361, 8.978], [6.033, 6.474, 4.74], [9.298, 8.556, 5.777], [10.19, 9.949, 3.298], [1.273, 7.764, 7.352], [8.126, 2.963, 9.405], [2.64, 1.099, 0.459], [2.859, 2.348, 6.271], [7.979, 4.667, 5.552], [6.786, 1.357, 0.635], [6.349, 5.957, 2.217], [1.615, 8.274, 4.462], [0.754, 6.792, 9.813], [2.774, 4.915, 9.435], [9.047, 8.188, 8.204], [9.266, 4.932, 2.68], [6.679, 6.684, 7.17], [10.028, 2.105, 2.402], [4.756, 6.908, 9.907], [1.721, 2.84, 8.807], [6.741, 9.219, 6.299], [10.031, 0.203, 8.011], [7.154, 9.158, 1.342], [4.834, 10.076, 0.008], [0.653, 0.666, 5.448], [1.858, 3.728, 1.596], [4.283, 8.285, 2.083], [1.648, 6.64, 2.095], [9.16, 7.651, 2.906], [6.466, 4.923, 9.001], [5.585, 1.622, 4.853], [3.865, 5.597, 1.67], [2.35, 10.227, 7.982], [2.566, 3.872, 3.954], [9.371, 5.708, 7.732], [10.003, 1.531, 10.265], [2.27, 9.521, 2.418], [4.589, 3.333, 0.798], [6.153, 2.796, 7.503], [7.55, 0.44, 8.497], [4.402, 4.912, 6.269], [6.683, 8.34, 9.389], [1.962, 1.467, 3.294], [4.526, 1.004, 2.63], [6.928, 3.618, 1.645], [9.924, 4.637, 0.239], [0.098, 3.145, 4.646], [1.604, 4.909, 6.895], [3.222, 6.348, 4.06], [10.007, 9.249, 0.756]], "Sc": [[8.928, 3.134, 0.969], [6.407, 4.731, 6.903], [3.298, 3.793, 7.608], [0.725, 4.761, 8.896], [2.304, 6.674, 5.986]]}}, "run_times": ["melt and quench on the learned potential PET-MAD-S 1.6 (with VASP's single points, to correct its pressure), 6 runs (97 to 102 atoms): 6,060 to 6,931 s each on 4 vCPUs (AMD EPYC).", "r²SCAN+rVV10 relaxation in VASP, 6 runs (97 to 102 atoms): 439 to 992 s each on 16 vCPUs (AMD EPYC, Intel Xeon).", "r²SCAN response to a field in VASP, 4 runs (97 to 102 atoms): 1,494 to 1,857 s each on 16 vCPUs (AMD EPYC).", "r²SCAN+rVV10 force constants in VASP, 4 runs (97 to 102 atoms): 513 to 896 s each on 16 vCPUs (AMD EPYC, Intel Xeon).", "r²SCAN+rVV10 elastic constants in VASP, 6 runs (97 to 102 atoms): 869 to 1,498 s each on 16 vCPUs (AMD EPYC).", "HSE06 levels in VASP, 4 runs (97 to 102 atoms): 208 to 270 s each on 16 vCPUs (AMD EPYC, Intel Xeon).", "r²SCAN optical spectrum in VASP, 4 runs (97 to 102 atoms): 518 to 948 s each on 16 vCPUs (AMD EPYC)."]}